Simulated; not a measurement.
{"stack_from_the_bottom_up": "Ta(110) | Rh(111)", "subject": "The electrical resistance and the adhesion of a clean, sharp join of two conductors, as at the floor of a via in a chip's wiring.", "series": ["Sharp joins with Ta(110) (what changes is the other conductor, and with it the match of the lattices)", "Sharp joins with Rh(111) (what changes is the other conductor, and with it the match of the lattices)"], "method": {"structure": "Plane-wave PAW r²SCAN in our DFT code, at 0 K, with a smooth cutoff centred on 450 eV and no spin–orbit coupling. The slab has 100 atoms and 69 Å², with vacuum beyond it and a dipole correction. Its crystals share one plane lattice, at which each bulk was relaxed along the normal. Each lead's outer planes keep that bulk's spacing, and the upper ones move as one block. The rest was relaxed with 12 k-points in the plane and 0.2 eV of Gaussian smearing, without spin.", "search": "The learned potentials PET-MAD-XS and PET-MAD proposed forms, in 360 relaxations and short anneals. Those varied each crystal's translation and twin, and the number of each lead's atoms at its face (by whole formula units), which come from or go to its bulk. 2 of 2 independent searches ended within 0.01 J/m² of PET-MAD's lowest. r²SCAN relaxed 4 forms, and the lowest that kept both leads' crystals whole is given. The faces, their terminations and orientation, and the repeat were chosen, and not searched. The interfaces were kept sharp, so mixing and reaction weren't tried.", "resistance": "Landauer transmission at zero bias between two semi-infinite perfect crystals, from plane-wave PAW DFT in our DFT code, in r²SCAN, PBEsol, LAK (the meta-GGA of Lebeda, Aschebrock and Kümmel) and PBEsol+SOC (with spin–orbit coupling), all on one structure. The junction's potential comes from a slab of 191 atoms, with about 15 Å or more of each crystal, k-points that span 38 Å or more, a Gaussian smearing of 0.1 eV and no search for lower electronic states. Each crystal's potential comes from a bulk run of its own. The plane waves fade out smoothly around 450 eV in r²SCAN, 360 eV in PBEsol, 570 eV in LAK and 360 eV in PBEsol+SOC. The conductance per area, G, is averaged over the electrons' energies at 300 K, with the atoms at rest, and is summed over 82 inequivalent k-points in r²SCAN, on a fixed mesh of 20×8. With G₁ and G₂ the perfect crystals' ballistic conductances, the specific resistance is 1/G − (1/G₁ + 1/G₂)/2, a formula that takes the arriving electrons' directions to be randomised. 1 fΩ m² is 10⁻¹⁵ Ω m².", "adhesion": "The work of adhesion parts two materials. A bare lead is left with a perfect, pure face, for which any atoms come from or go to its bulk. Each half keeps the stack's plane lattice, and was shaken and relaxed by r²SCAN, with no search for reconstructions. The energies are single points with 24 k-points and 0.15 eV of smearing, extrapolated to none, each with a search for lower electronic states, which tries other magnetic orders in r²SCAN only. PBEsol and RPBE use r²SCAN's structures, scaled evenly to their own mean volume of the two leads."}, "checks_and_errors": {"resistance": "This method missed its lab check. On sharp joins of 27 pairs of elemental metals, the main method differed from the resistances measured in cold, mostly sputtered multilayers by a factor of 1.8 on average, with 16 too high, and several off by over threefold. A magnet counted by a quarter of the sum of its two spins' resistances. Without the 4 pairs that mix most in those samples the mean factor was 1.6. Where two pairs' measurements differ by over 75%, it ordered them rightly 83% of the time. Through a layer of h-BN it was many orders of magnitude under the one measurement, whose transferred sheet may not have been in clean contact. We found no usable measurement for a conducting liner, a residue or a compound's join. As a second code, SIESTA with TBtrans repeated 88 of our smaller junctions in PBEsol, on the same structures and by the same formula. Of those, 53 had a liner or residue, and 81 were drawn at random. It gave no result on 2 more. It hadn't finished 2 more. Our DFT code's whole resistance differed from SIESTA's by a median 1.9%, and by at most 17%.", "adhesion": "Works of adhesion missed our lab check, on 12 similar pairs, nearly all with Cu. Clean cells at 0 K differed from the measurements, most of which were made hot, by 99% of their size on average (10 too high).", "our_tests_of_these_stacks": "In 12 stacks, longer leads with refined k-points moved the resistance by under 4%, but by 9% through graphene. In eight, denser k-points moved the work by under 1%. Relaxing 4 Å more of each lead moved the work by up to 3%, and the resistance by up to 4% in six joins and by 5, 9 and 21% through three crystalline films. In 12 joins drawn at random, a search of twice the effort from another seed found a form over 0.01 J/m² lower once, by 0.02 J/m². Another orientation can change both values far more.", "limits": "A real join is often rough, mixed or contaminated. A small repeat has no widely spaced misfit dislocations, and fixes the crystals' orientation and strain."}, "layers_in_r²SCAN": {"lower Ta": {"crystal": "bcc", "surface_cells": 9, "principal_strains_in_the_plane_percent": [-0.2, -0.3], "strain_along_the_normal_percent": 0.3}, "upper Rh": {"crystal": "fcc", "surface_cells": 11, "principal_strains_in_the_plane_percent": [0.3, 0.2], "strain_along_the_normal_percent": -0.1, "least_angle_between_its_closest_rows_and_those_of_the_crystal_below_deg": 5}, "atoms_added_to_the_lower_and_the_upper_lead's_perfect_face": [0, 0]}, "resistance": {"by_method": {"r²SCAN": {"specific_resistance_fOhm_m2": 0.855, "conductance_per_fOhm_m2": 0.7275, "perfect_crystal's_ballistic_conductance_per_fOhm_m2": {"lower Ta": 1.71, "upper Rh": 2.2}, "percent_of_channels_reflected": {"lower Ta": 57.4, "upper Rh": 66.9}, "percent_that_must_reflect_for_want_of_a_channel_at_the_same_wavevector_of_this_cell": {"lower Ta": 1.0, "upper Rh": 23.0}, "change_in_the_resistance_on_every_other_k_point_percent": 2.3}, "PBEsol": {"specific_resistance_fOhm_m2": 0.789, "conductance_per_fOhm_m2": 0.7684, "perfect_crystal's_ballistic_conductance_per_fOhm_m2": {"lower Ta": 1.76, "upper Rh": 2.19}, "percent_of_channels_reflected": {"lower Ta": 56.3, "upper Rh": 64.9}, "percent_that_must_reflect_for_want_of_a_channel_at_the_same_wavevector_of_this_cell": {"lower Ta": 2.0, "upper Rh": 21.0}, "change_in_the_resistance_on_every_other_k_point_percent": 1.2}, "LAK": {"specific_resistance_fOhm_m2": 0.942, "conductance_per_fOhm_m2": 0.6785, "perfect_crystal's_ballistic_conductance_per_fOhm_m2": {"lower Ta": 1.63, "upper Rh": 2.23}, "percent_of_channels_reflected": {"lower Ta": 58.3, "upper Rh": 69.5}, "percent_that_must_reflect_for_want_of_a_channel_at_the_same_wavevector_of_this_cell": {"lower Ta": 1.0, "upper Rh": 27.0}, "change_in_the_resistance_on_every_other_k_point_percent": 2.8}, "PBEsol+SOC": {"specific_resistance_fOhm_m2": 0.805, "conductance_per_fOhm_m2": 0.7546, "perfect_crystal's_ballistic_conductance_per_fOhm_m2": {"lower Ta": 1.75, "upper Rh": 2.14}, "percent_of_channels_reflected": {"lower Ta": 56.8, "upper Rh": 64.8}, "percent_that_must_reflect_for_want_of_a_channel_at_the_same_wavevector_of_this_cell": {"lower Ta": 2.0, "upper Rh": 20.0}, "change_in_the_resistance_on_every_other_k_point_percent": 0.8}}, "range_across_methods_as_percent_of_their_mean": 18.1, "what_it_adds_to_a_via_of_10_by_10_nm_in_r²SCAN_ohm": 8.55, "specific_resistance_if_the_join_scattered_every_electron_at_random_from_r²SCAN's_leads_fOhm_m2": 0.52}, "adhesion": {"lower Ta | upper Rh": {"work_of_adhesion_J_m2": {"r²SCAN": 5.59, "PBEsol": 5.72, "RPBE": 4.77}, "work_functions_of_the_parted_faces_in_r²SCAN_eV": {"lower half": 4.85, "upper half": 5.13}}}, "with_copper_for_comparison": {"Ta(110) | Cu(111)": {"specific_resistance_fOhm_m2": {"r²SCAN": 0.887, "PBEsol": 0.807, "LAK": 1.02, "PBEsol+SOC": 0.823}, "work_of_adhesion_J_m2": {"r²SCAN": 3.51, "PBEsol": 3.65, "RPBE": 2.79}}, "Cu(111) | Rh(111)": {"specific_resistance_fOhm_m2": {"r²SCAN": 0.422, "PBEsol": 0.427, "LAK": 0.418}, "work_of_adhesion_J_m2": {"r²SCAN": 3.27, "PBEsol": 3.48, "RPBE": 2.46}}}, "bonds_and_charges_in_r²SCAN": {"lower Ta | upper Rh": {"spacing_of_the_two_first_layers_A": 2.21, "their_ranges_of_heights_A": [0.07, 0.15], "pairs_of_the_two_materials": {"Ta-Rh": {"shortest_A": 2.58, "within_3.44_A": {"per_nm2": 41.9, "mean_A": 2.76}}}, "atoms_at_the_interface": {"lower Ta": {"Ta": {"atoms": 9, "mean_bader_charge_e": 0.47, "mean_hirshfeld_moment_muB": 0.0}}, "upper Rh": {"Rh": {"atoms": 11, "mean_bader_charge_e": -0.39, "mean_hirshfeld_moment_muB": -0.01}}}}, "the leads' deeper relaxed planes": {"lower Ta": {"Ta": {"atoms": 18, "mean_bader_charge_e": 0.02, "mean_hirshfeld_moment_muB": 0.0}}, "upper Rh": {"Rh": {"atoms": 22, "mean_bader_charge_e": 0.0, "mean_hirshfeld_moment_muB": -0.07}}}, "net_bader_charge_e_per_nm2": {"lower Ta": 6.3, "upper Rh": -6.3}}, "notes": ["r²SCAN found moments of up to 0.3 μB in the stack and 0.4 μB in the upper half, counting the slab's far faces. The other methods' single points lost them, so those moments may be an artefact of r²SCAN."], "structure": {"about": "The relaxed slab. Its first 18 atoms and its next 22 are perfect crystal, which the lower and the upper lead continue.", "cell_A": [[4.6643, 0.0, 0.0], [-2.3321, 14.8263, 0.0], [0.0, 0.0, 34.0]], "atoms_A": [["Ta", 2.332, 8.237, 8.843], ["Ta", 0.0, 6.589, 8.843], ["Ta", 2.332, 4.942, 8.843], ["Ta", 0.0, 3.295, 8.843], ["Ta", 2.332, 1.647, 8.843], ["Ta", 0.0, 0.0, 8.843], ["Ta", 0.0, 13.179, 8.843], ["Ta", 2.332, 11.532, 8.843], ["Ta", 0.0, 9.884, 8.843], ["Ta", 2.332, 6.589, 6.5], ["Ta", 0.0, 4.942, 6.5], ["Ta", 2.332, 3.295, 6.5], ["Ta", 0.0, 1.647, 6.5], ["Ta", 2.332, 0.0, 6.5], ["Ta", 2.332, 13.179, 6.5], ["Ta", 0.0, 11.532, 6.5], ["Ta", 2.332, 9.884, 6.5], ["Ta", 0.0, 8.237, 6.5], ["Rh", 3.497, 2.551, 24.66], ["Rh", 1.165, 1.203, 24.66], ["Rh", 1.165, 14.681, 24.66], ["Rh", -1.167, 13.333, 24.66], ["Rh", 1.165, 11.986, 24.66], ["Rh", -1.167, 10.638, 24.66], ["Rh", 1.165, 9.29, 24.66], ["Rh", -1.167, 7.942, 24.66], ["Rh", 1.165, 6.594, 24.66], ["Rh", 3.497, 5.246, 24.66], ["Rh", 1.165, 3.899, 24.66], ["Rh", 1.942, 2.551, 26.851], ["Rh", 4.274, 1.203, 26.851], ["Rh", -0.39, 14.681, 26.851], ["Rh", 1.942, 13.333, 26.851], ["Rh", -0.39, 11.986, 26.851], ["Rh", 1.942, 10.638, 26.851], ["Rh", -0.39, 9.29, 26.851], ["Rh", 1.942, 7.942, 26.851], ["Rh", -0.39, 6.594, 26.851], ["Rh", 1.942, 5.246, 26.851], ["Rh", -0.39, 3.899, 26.851], ["Ta", 2.196, 13.194, 15.826], ["Ta", -0.08, 11.559, 15.854], ["Ta", 2.349, 9.9, 15.87], ["Ta", 0.106, 8.238, 15.83], ["Ta", 2.47, 6.59, 15.805], ["Ta", 0.106, 4.942, 15.83], ["Ta", 2.349, 3.28, 15.87], ["Ta", -0.08, 1.62, 15.854], ["Ta", 2.196, -0.015, 15.826], ["Ta", 2.318, 11.531, 13.508], ["Ta", 0.004, 9.893, 13.513], ["Ta", 2.353, 8.249, 13.507], ["Ta", 0.029, 6.59, 13.502], ["Ta", 2.352, 4.931, 13.507], ["Ta", 0.004, 3.287, 13.513], ["Ta", 2.318, 1.647, 13.508], ["Ta", 4.636, 0.001, 13.494], ["Ta", -0.028, 13.176, 13.494], ["Ta", 2.33, 9.883, 11.178], ["Ta", -0.013, 8.24, 11.177], ["Ta", 2.314, 6.59, 11.178], ["Ta", -0.013, 4.94, 11.178], ["Ta", 2.33, 3.296, 11.179], ["Ta", 0.01, 1.653, 11.177], ["Ta", 2.349, 0.003, 11.174], ["Ta", 2.35, 13.176, 11.174], ["Ta", 0.01, 11.526, 11.176], ["Rh", 3.544, 2.576, 18.128], ["Rh", 1.275, 1.231, 18.048], ["Rh", 1.304, 14.692, 17.994], ["Rh", -1.029, 13.316, 17.995], ["Rh", 1.275, 11.95, 18.049], ["Rh", -1.121, 10.605, 18.128], ["Rh", 1.132, 9.252, 18.116], ["Rh", -1.247, 7.93, 18.019], ["Rh", 1.075, 6.591, 17.975], ["Rh", 3.418, 5.252, 18.019], ["Rh", 1.133, 3.929, 18.116], ["Rh", 1.955, 2.536, 20.329], ["Rh", 4.307, 1.187, 20.312], ["Rh", -0.354, 14.674, 20.29], ["Rh", 1.978, 13.336, 20.289], ["Rh", -0.358, 11.997, 20.311], ["Rh", 1.955, 10.647, 20.329], ["Rh", -0.404, 9.294, 20.33], ["Rh", 1.907, 7.94, 20.308], ["Rh", -0.433, 6.591, 20.29], ["Rh", 1.908, 5.242, 20.308], ["Rh", -0.404, 3.889, 20.33], ["Rh", 0.39, 2.553, 22.51], ["Rh", 2.731, 1.201, 22.503], ["Rh", -1.929, 14.679, 22.495], ["Rh", 0.403, 13.334, 22.494], ["Rh", 2.731, 11.986, 22.502], ["Rh", 0.391, 10.634, 22.509], ["Rh", 2.714, 9.282, 22.509], ["Rh", 0.375, 7.935, 22.501], ["Rh", 2.706, 6.593, 22.496], ["Rh", 0.375, 5.252, 22.502], ["Rh", 2.713, 3.905, 22.51]]}, "run_times": ["r²SCAN relaxation of a bulk crystal, in our DFT code, 2 runs (1 atoms): 4 to 5 s each on 8 vCPUs (AMD EPYC).", "r²SCAN relaxation of the bulk crystals on their common plane lattice, in our DFT code (1 atoms): 23 s on 16 vCPUs (AMD EPYC).", "search for the stack's forms with the learned potentials PET-MAD-XS and PET-MAD, 2 runs (100 atoms): 286 to 389 s each on 16 vCPUs (AMD EPYC).", "r²SCAN relaxation of the stack, in our DFT code, 4 runs (98 to 100 atoms): 20 to 23 s each on one H200.", "r²SCAN single point of a strained bulk crystal, in our DFT code (1 atoms): 23 s on 16 vCPUs (AMD EPYC).", "r²SCAN single point, in our DFT code, 3 runs (45 to 100 atoms): 44 to 155 s each on one H200.", "r²SCAN relaxation of one of the parted halves, in our DFT code, 2 runs (45 to 55 atoms): 8 to 9 s each on one H200.", "PBEsol relaxation of a bulk crystal, in our DFT code (1 atoms): 6 s on 16 vCPUs (Intel Xeon).", "PBEsol relaxation of a bulk crystal, in our DFT code (1 atoms): 9 s on 8 vCPUs (AMD EPYC).", "PBEsol single point, in our DFT code, 3 runs (45 to 100 atoms): 14 to 29 s each on one H200.", "RPBE relaxation of a bulk crystal, in our DFT code (1 atoms): 7 s on 16 vCPUs (AMD EPYC).", "RPBE relaxation of a bulk crystal, in our DFT code (1 atoms): 6 s on 8 vCPUs (AMD EPYC).", "RPBE single point, in our DFT code, 3 runs (45 to 100 atoms): 15 to 35 s each on one H200.", "r²SCAN transmission in our DFT code (191 atoms): 176 s on one H200.", "PBEsol transmission in our DFT code (191 atoms): 140 s on one H200.", "LAK transmission in our DFT code (191 atoms): 180 s on one H200.", "PBEsol+SOC transmission in our DFT code (191 atoms): 765 s on one H200."]}